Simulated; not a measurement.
{"formula": "Zr2ON2", "space_group": "C2", "property": "orbital make-up of the electronic states", "method": {"name": "r²SCAN, with Löwdin's projections of the states", "program": "our DFT code", "known_error": "In our tests on 61 crystals, our DFT code and VASP agreed within 0.05 eV on a centre and 1 point on a share nine times in ten, but another choice of orbitals often changes a share by 10 to 60% of itself, and typically moves a centre by 0.1 eV, or by 0.3 for an early metal's d and 0.7 for a metal's p."}, "notes": ["Our DFT code projects the states on free atoms' orbitals, made orthogonal by Löwdin's method, and our own script averages over energy, so counts and shares are approximate.", "A shell's centre is the mean energy of the middle 80% of its filled states, over all its element's atoms, and its marks are the means around their 10% and 90% points. Its count includes its share of the bonds, so a formally empty shell has one too.", "What a shell has below the lowest energy that is counted, as in the 2s bands of N, O and F, is left out, so its count can be short.", "Energies are from the valence-band top, and states are counted down to −12 eV. A shell may have gaps between its marks, so its centre is a mean and needn't be a level. Weight in a distant band can pull a mark far out, and the centre too.", "The shares of the highest filled and the lowest empty state are means over any states that are degenerate with them. Those within 0.3 eV can differ, since a flatter band nearby can outweigh that state.", "The rest of the states lies in shells that aren't named, such as most elements' outer s, or in no orbital, as between the atoms. Most metals' empty p shells aren't projected on, so their neighbours' counts and shares take in part of that weight.", "The remaining notes are on the crystal's structure and ground state.", "The gap in r²SCAN is typically 20 to 30% too narrow, by our tests."], "structure": {"cell": {"a": 9.627, "b": 5.474, "c": 10.334, "beta": 108.71}, "sites": [["Zr", "4c", 0.0571, 0, 0.1624], ["Zr", "4c", 0.0611, 0.4871, 0.6619], ["Zr", "4c", 0.2012, 0.9952, 0.5881], ["Zr", "4c", 0.2087, 0.4946, 0.0866], ["O", "2a", 0, 0.3115, 0], ["O", "2b", 0, 0.8209, 0.5], ["O", "4c", 0.0972, 0.6625, 0.2589], ["N", "4c", 0.1042, 0.1571, 0.7572], ["N", "4c", 0.1472, 0.8565, 0.0024], ["N", "4c", 0.1507, 0.3634, 0.5054], ["N", "4c", 0.2466, 0.2136, 0.2507]], "relaxed_in": "r²SCAN", "starting_structure": "a calculated one from the Materials Project"}, "values": {"filled_shells": {"Zr 4d": {"electrons_per_atom": 1.9, "centre_eV": -3.02, "lower_mark_eV": -4.7, "upper_mark_eV": -1.0}, "O 2p": {"electrons_per_atom": 4.9, "centre_eV": -3.69, "lower_mark_eV": -4.9, "upper_mark_eV": -1.6}, "N 2p": {"electrons_per_atom": 4.2, "centre_eV": -1.9, "lower_mark_eV": -3.7, "upper_mark_eV": -0.3}}, "shares_within_0.3_eV_of_the_valence_band_top_percent": {"N 2p": 83, "Zr 4d": 10, "O 2p": 3, "the rest": 4}, "shares_within_0.3_eV_of_the_conduction_band_bottom_percent": {"Zr 4d": 89, "N 2p": 6, "O 2p": 2, "the rest": 3}, "shares_of_the_highest_filled_state_percent": {"N 2p": 87, "Zr 4d": 7, "O 2p": 2, "the rest": 4}, "shares_of_the_lowest_empty_state_percent": {"Zr 4d": 92, "N 2p": 4, "O 2p": 1, "the rest": 3}}, "ground_state": {"method": "r²SCAN", "program": "our DFT code", "energy_above_hull_meV_per_atom": 87, "magnetic_order": "none"}, "notes_on_the_results": {"notes": ["The remaining notes are on the crystal's structure and ground state.", "The crystal lies 87 meV per atom above another structure of this formula, one from the Materials Project in space group P1."]}, "run_times": {"this_property": ["Our DFT code, r²SCAN single point with density of states (20 atoms, 6×6×6 k-mesh, 12×12×12 k-mesh for the density of states): 5.5 min on 16 vCPUs (Intel Xeon)."]}}